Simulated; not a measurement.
{"formula": "CaLaNi17", "space_group": "R3m", "property": "magnetocrystalline anisotropy and orbital moments", "method": {"name": "r²SCAN with spin–orbit coupling, in the projected form, by second variation, summed by tetrahedra, without the spins' canting", "program": "dft", "known_error": "On 20 ferromagnetic metals in our tests, given their measured structures and orders, it had the measured easy direction for 16 and the anisotropy constant within a factor of two for 10, but another order can reverse its sign. r²SCAN has no unique form for spins that can tilt. On 60 random magnets with small cells, in the DFT code but with smearing, older PAW data and coarser k-meshes, the spin–orbit part in its multicollinear form, which we trust less, differed from the projected form's by a median of 21%, and had the other sign for 6."}, "notes": ["The anisotropy field is 2K/M, the magnetic hardness is √(K/μ₀M²), and the bound on the energy product is for a coercivity as large as that field.", "The anisotropy is for 0 K, and includes the dipolar energy. We haven't tested the orbital moments against measurements.", "An element's sites are numbered as they come in the structure.", "The remaining notes are on the crystal's structure and ground state.", "r²SCAN can give a metal moments that are too large, or that the real one lacks, and can choose the wrong order."], "values": {"anisotropy_constant_MJ_per_m3": 0.71, "anisotropy_energy_meV_per_magnetic_atom": 0.062, "easy_axis": "c", "direction_is_clear_of_the_k_point_error": true, "anisotropy_field_T": 3.8, "magnetic_hardness_parameter": 2.0, "bound_on_the_energy_product_kJ_per_m3": 44, "spin_magnetisation_T": 0.47, "orbital_moments_μB": {"spins along c": {"La": -0.011, "Ni1": 0.062, "Ni2": 0.067, "Ni3": 0.042, "Ni4": 0.041, "Ni5": 0.042, "Ni6": 0.056}, "spins along a": {"La": -0.01, "Ni1": 0.055, "Ni2": 0.061, "Ni3": 0.046, "Ni4": 0.039, "Ni5": 0.046, "Ni6": 0.044}}}, "structure": {"cell": {"a": 8.3, "c": 12.003}, "sites": [["Ca", "3a", 0, 0, -0.0003], ["La", "3a", 0, 0, 0.3152], ["Ni", "3a", 0, 0, 0.562], ["Ni", "3a", 0, 0, 0.7568], ["Ni", "9b", 0.1643, 0.8357, 0.8364], ["Ni", "9b", 0.1677, 0.8323, 0.4933], ["Ni", "9b", 0.1687, 0.8313, 0.1474], ["Ni", "18c", 0.0007, 0.2878, 0.6594]], "relaxed_in": "r²SCAN", "starting_structure": "a calculated one from the Alexandria database"}, "ground_state": {"method": "r²SCAN", "program": "dft", "energy_above_hull_meV_per_atom": 20, "magnetic_order": "ferromagnetic"}, "notes_on_the_results": {"notes": ["Spin–orbit coupling is added to the collinear state by second variation. In r²SCAN the spin moments within atomic spheres are Ca −0.06, La −0.12, Ni1 0.68, Ni2 0.76, Ni3 0.62, Ni4 0.65, Ni5 0.61, Ni6 0.71 μB.", "The easy axis is c. Spins at right angles to it, along a, cost 0.062 meV per magnetic atom more, so K = 0.71 MJ/m³, to within about 0.04 from the k-points and how they are summed.", "In meV per magnetic atom, the energy along a less that along c is made of +0.055 from spin–orbit coupling in second variation with smearing, +0.006 from removing the smearing and +0.001 from the dipolar fields between the atoms (without a sample's shape). Half the change in each element's spin–orbit energy is Ca +0.000, La +0.003, Ni +0.052. That splits what two elements cause together equally between them, and would add up to the first part if second order were exact.", "Orbital moments are means over a site's atoms, projected on orthogonalised (Löwdin) atomic orbitals, in second variation, and positive where parallel to the atom's spin.", "The dipolar part is summed over the spin density of the run without spin–orbit coupling. It leaves out each atom's field on itself, taking an atom to be all the points that lie nearest to it.", "In its projected form, r²SCAN sees the spin density only along the direction that is being tested, so a tilt of the spins away from that direction has no exchange field. Symmetry lets the spins cant when they lie along some of these directions. The projected form leaves out the energy of that canting, which can exceed the whole anisotropy, and reverse its sign.", "The finest k-mesh has 1,400 points. The directions' energies are summed on it by tetrahedra, which have no smearing but converge more slowly with the k-mesh. The density, the spin and orbital moments and the elements' shares have a Gaussian smearing of 0.1 eV. The PAW data and the cutoff, of 528 eV, are the defaults of the DFT code."]}, "run_times": {"this_property": ["r²SCAN single point (19 atoms, 175 k-points, spin-polarised): 56 s on 8 vCPUs (Intel Xeon).", "NumPy and SciPy, dipolar sum over the spin density: 10 s on 8 vCPUs (Intel Xeon).", "r²SCAN single point with force-theorem magnetic anisotropy, continued from the converged state (19 atoms, 175 k-points, 1,400-point k-mesh for the non-self-consistent bands, spin-polarised): 10 min on 8 vCPUs (Intel Xeon).", "Together these used 91 vCPU-minutes."]}}